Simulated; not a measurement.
{"formula": "CrF2", "space_group": "P2_1/c", "property": "relaxed structure and ground state", "method": {"name": "r²SCAN+D4", "program": "dft", "in_general": "The crystal is relaxed with density functional theory in a plane-wave PAW code, using r²SCAN+D4, with spin. That is r²SCAN, a meta-GGA functional, with the D4 correction for dispersion forces. DFT starts from a learned potential's guess (PET-MAD or PET-OMat) where that lies near the starting structure, and from the starting structure too where the guess goes far. A few collinear magnetic orders are tried wherever a moment survives, and the relaxation keeps the starting symmetry unless such an order lowers it. All this is at 0 K, for perfectly ordered crystals, without zero-point energy, spin–orbit coupling or a Hubbard U. D4 adds an attraction between pairs of atoms, whose strength goes by their elements, their numbers of neighbours and their estimated charges, and a term for triples. For many elements the pairs' strength can change abruptly with the number of neighbours, which put steps of up to 40 meV per atom in the energies of their measured crystals as we scaled the cells. Such steps turned up with Be, Na, Mg, K, Ca, Cr, Mn, Fe, Co, Ni, Rb, Sr, Tc, Ru, Pd, In, Sn, Cs, Ba, Eu, Re, Os, Tl and Pb, though seldom with some of them. Smaller ones, of up to about 7 meV per atom, also turned up with some of the other elements, most often Mo and W."}, "notes": ["The dispersion term of r²SCAN+D4 can change abruptly with an atom's number of neighbours. As we scaled measured crystals' cells, this put steps of up to 41 meV per atom in the energies of some with Cr. We didn't check this crystal or its elements' references for such a step. One could make its cell and energy wrong."], "structure": {"cell": {"a": 3.565, "b": 4.641, "c": 5.496, "beta": 121.92}, "sites": [["Cr", "2a", 0, 0, 0], ["F", "4e", 0.2465, 0.1947, 0.7932]], "relaxed_in": "r²SCAN+D4", "starting_structure": "a measured one from the Crystallography Open Database", "before_relaxation": {"space_group": "P2_1/c", "cell": {"a": 3.505, "b": 4.718, "c": 5.561, "beta": 122.27}, "sites": [["Cr", "2a", 0, 0, 0], ["F", "4e", 0.253, 0.203, 0.797]]}}, "values": {"volume_Å3_per_atom": 12.86, "density_g_per_cm3": 3.87, "formation_energy_eV_per_atom": -2.729, "band_gap_eV": 1.41, "least_direct_gap_eV": 1.51, "magnetic_order": "ferromagnetic", "net_spin_moment_μB_per_formula_unit": 4.0, "largest_atomic_spin_moment_μB": 3.09}, "measured": ["Measured at an unlisted temperature: a = 3.505 Å, b = 4.718 Å, c = 5.561 Å and β = 122.27° (Wyckoff, Crystal Structures, volume 1, 1963; COD 9009095). The relaxed volume is 0.7% smaller. In the measured cell, the relaxed fractional coordinates put every atom within 0.05 Å of its measured place."], "notes_on_the_results": {"notes": ["Relaxed CrF₂: space group P2_1/c, 6 atoms in the primitive cell, 12.86 Å³ per atom, 3.87 g/cm³", "Neighbours: Cr has 6 F (2 at 1.97, 2 at 1.98 and 2 at 2.47 Å) [CrF₆ octahedron, uneven bonds, angles 74 to 106°]. F has 3 Cr (1 at 1.97, 1 at 1.98 and 1 at 2.47 Å, the nearest two 131° apart). The shortest Cr–Cr distance is 3.57 Å.", "The strongest bonds, judged by their lengths, form a three-dimensional network, which would be layers without the Cr–F bonds of 2.47 Å or more.", "Formation energy: −2.729 eV per atom, from antiferromagnetic bcc Cr (space group Im-3m) and F₂ molecules.", "Magnetism: ferromagnetic, with a net moment of 4.00 μB per formula unit (μ₀M = 1.208 T). The moments within atomic spheres, whose radii are about 0.4 of each atom's shortest bond and so grow with it, are Cr 3.09, F 0.04 μB.", "This is the lowest state found from ten collinear starts. On the structure relaxed from parallel spins, rougher runs with fewer k-points give the states these energies in meV per Cr, by the share of Cr–Cr pairs that are opposed: parallel, 0; none at 3.57 Å, half at 3.60 Å and all at 4.64 Å, +1.5; none at 3.57 Å, half at 3.60 Å and none at 4.64 Å, +1.6; none at 3.57 Å, all at 3.60 Å and none at 4.64 Å, +2.7; all at 3.57 Å, all at 3.60 Å and none at 4.64 Å, +7.4. With each relaxed and with the full k-points, the best other state lies 1.3 meV per Cr higher. The list leaves out further states, from +10.6 up.", "Band gap (r²SCAN+D4): 1.41 eV, indirect, from the zone-boundary point k = (0, 0.5, 0.5) to a point near k = (0.24, 0, −0.09). Both edges belong to the majority spin. The least direct gap within one spin is 1.51 eV, at a point near k = (0.12, 0, 0). Here k is in the reciprocal axes of the conventional cell."]}, "run_times": {"this_calculation": ["r²SCAN+D4 single point, 16 runs (spin-polarised): from 5 s (6 atoms, 90 k-points, light settings) to 9 s (12 atoms, 48 k-points, light settings) on 4 vCPUs (Intel Xeon), summing to 1.8 min.", "r²SCAN+D4 relaxation (6 atoms, 112 k-points, spin-polarised, 9 steps): 18 s on 4 vCPUs (Intel Xeon).", "r²SCAN+D4 relaxation, 5 runs (spin-polarised): from 5 s (6 atoms, 504 k-points, 2 steps) to 14 s (12 atoms, 252 k-points, 5 steps) on 16 vCPUs (AMD EPYC), summing to 45 s.", "r²SCAN+D4 single point with band energies (6 atoms, 504 k-points, bands at 238 k-points, spin-polarised): 8 s on 16 vCPUs (AMD EPYC).", "r²SCAN+D4 single point with band energies, 2 runs (6 atoms, 504 k-points, spin-polarised): 11 s (bands at 11 k-points) and 13 s (bands at 38 k-points) on 4 vCPUs (AMD EPYC).", "Together these used 24 vCPU-minutes."]}}